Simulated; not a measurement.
{"formula": "TlCoCrSe3", "space_group": "P2_1/m", "property": "refractive index and optical absorption", "method": {"name": "r²SCAN by independent particles, moved to HSE06's gap, without excitons, local fields, phonons or spin–orbit coupling", "program": "dft", "known_error": "We have no test on magnets, and in our tests on 54 other crystals with direct gaps over 1.2 eV, it missed the refractive index measured below the gap by 3% on average."}, "notes": ["In a magnet one shift for all transitions is crude, and those within an ion's own shell, which colour many such crystals, are missing. If p, d or f levels of Tl form a band edge, spin–orbit coupling mixes them, which can brighten a weak or forbidden transition, though not one that parity forbids, and can shrink the spread between polarisations.", "HSE06 can open a false gap in a magnetic chalcogenide, pnictide or intermetallic compound of V, Cr, Fe, Co or Ni that is really a metal, or make a real gap far too wide: in one of our tests three times the measured one.", "The onsets share the error of HSE06's gap. In our tests on 44 magnetic insulators of 3d metals, HSE06 missed the measured gap, mostly an edge of absorption, by 0.7 eV on average, and was usually too wide.", "The remaining notes are on the crystal's structure and ground state.", "r²SCAN's large moments can open a gap in a chalcogenide or pnictide of Fe, Co or Ni that is really a metal, as FeSe is, though a real gap may also be over twice as wide.", "r²SCAN can choose the wrong magnetic order, or give one to a crystal that really has none."], "caution": "The crystal's structure or ground state is in some doubt; see the notes after the results.", "structure": {"cell": {"a": 8.498, "b": 3.814, "c": 10.175, "beta": 119.4}, "sites": [["Tl", "2e", 0.0181, 0.25, 0.2407], ["Co", "2e", 0.5294, 0.25, 0.6056], ["Cr", "2e", 0.4688, 0.25, 0.1418], ["Se", "2e", 0.3317, 0.25, 0.8609], ["Se", "2e", 0.6654, 0.25, 0.4442], ["Se", "2e", 0.7423, 0.25, 0.8659]], "relaxed_in": "r²SCAN", "starting_structure": "a calculated one from the Alexandria database"}, "values": {"refractive_index_at_long_wavelengths": 3.21, "electronic_permittivity": 10.3, "refractive_index_at_589_nm": 3.61, "refractive_index_at_589_nm_by_polarisation": {"at 7° from a": 3.37, "along b": 3.59, "nearly perpendicular to the ab plane": 3.89}, "birefringence_at_long_wavelengths": 0.298, "birefringence_at_589_nm": 0.519, "abbe_number": null, "onset_of_direct_absorption_at_1_per_μm_eV": 1.19, "onset_above_band_gap_eV": 0.31, "onset_of_direct_absorption_at_10_per_μm_eV": 1.61, "direct_absorption_at_589_nm_per_μm": 21, "efficiency_of_an_ideal_solar_cell_0.5_μm_thick_by_direct_absorption_percent": 22.9}, "ground_state": {"method": "r²SCAN", "program": "dft", "energy_above_hull_meV_per_atom": 18, "magnetic_order": "antiferromagnetic"}, "notes_on_the_results": {"notes": ["Every transition is moved up by 0.51 eV, which makes the least direct gap 1.04 eV, as in HSE06. The band gap in HSE06 is 0.88 eV, and without phonons nothing is absorbed between the two.", "The transition across r²SCAN's least direct gap is forbidden or nearly so: its Kane energy 2|p|²/m is under 0.01 eV. The first transition at that point whose mean Kane energy is 1 eV or more lies 1.19 eV higher.", "Some polarisation reaches 1 per μm at 1.05 eV, and at 1.31 eV all of them do, a spread of 0.26 eV. The first polarisation lies at 7° from a and the last at 52° from c, 75° apart. In between, the strongest absorption falls back to 1.8 per μm, at 1.16 eV.", "Up to 8 eV, the mean ε₂, smoothed by 0.1 eV, has peaks of 6.7 at 1.7 eV, 8.4 at 2.4 eV and 9.7 at 4.1 eV.", "Light of 589 nm lies above the direct gap, so the index there is the real part of a complex one, which we haven't tested and which can change fast with the wavelength. The mean index doesn't rise from 656 nm to 486, where it is 3.51 and 3.11, so it has no Abbe number.", "Sunlight (AM1.5G) offers 52.1 mA/cm² above the band gap of 0.88 eV, of which a film 500 nm thick on a mirror, with no reflection at its front, absorbs 42.1 by direct transitions. With only the radiative loss of a perfect absorber with that gap, a film's efficiency would be 22.9%.", "The remaining notes are on the crystal's structure and ground state.", "The crystal's relaxation moved far from the starting structure.", "The ground state's band edges weren't searched for again with spin–orbit coupling, so its gap with that may be too wide."]}, "run_times": {"this_property": ["HSE06 single point with band energies, 2 runs (24 atoms, 18 k-points, bands at 9 k-points, spin-polarised): 2.3 to 3.0 min each on 32 vCPUs (Intel Xeon).", "PBEsol+U single point, 6 runs (24 atoms, 6 k-points, spin-polarised): 23 to 64 s each on 4 vCPUs (Intel Xeon), summing to 3.3 min.", "PBEsol+U search for the lowest filling of the orbitals (24 atoms, 6 k-points, spin-polarised, light settings): 3.0 min on 4 vCPUs (Intel Xeon).", "r²SCAN single point with independent-particle optics (24 atoms, 80 k-points, 40-point k-mesh for the optics, 330 bands, k·p interpolation between the k-points, spin-polarised): 5.3 min on 16 vCPUs (Intel Xeon).", "r²SCAN single point with independent-particle optics (24 atoms, 80 k-points, 1 k-point for the optics, 76 empty bands, spin-polarised): 5.0 min on 16 vCPUs (Intel Xeon).", "Together these used 6.0 vCPU-hours."]}}